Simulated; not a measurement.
{"formula": "CaLa5Zn6", "space_group": "Cmmm", "property": "a calculation that gave no result", "of": {"calculation": "magnetocrystalline anisotropy", "settings": {"functional": "r2SCAN", "self-consistent": false}}, "method": {"name": "magnetocrystalline anisotropy, for the crystal as relaxed in r²SCAN", "program": "dft"}, "caution": "The crystal's structure or ground state is in some doubt; see the notes after the results.", "structure": {"cell": {"a": 5.299, "b": 15.862, "c": 7.473}, "sites": [["Ca", "2a", 0, 0, 0], ["La", "2d", 0, 0, 0.5], ["La", "4i", 0, 0.3368, 0], ["La", "4j", 0, 0.3284, 0.5], ["Zn", "4l", 0, 0.5, 0.2516], ["Zn", "8n", 0, 0.1649, 0.2443]], "relaxed_in": "r²SCAN", "starting_structure": "a calculated one from the Alexandria database"}, "ground_state": {"method": "r²SCAN", "program": "dft", "energy_above_hull_meV_per_atom": 10, "magnetic_order": "ferromagnetic", "kind_of_order_is_decided_in_this_method": false}, "notes_on_the_results": {"notes": ["The anisotropy is not settled, since the spins' response to spin–orbit coupling could not be solved.", "The remaining notes are on the crystal's structure and ground state.", "The magnetic order is undecided, since the lowest states are too close to rank with confidence. DFT often gives a metal weak moments that the real one lacks, so this one's may not be real."]}, "run_times": {"this_calculation": ["r²SCAN single point with force-theorem magnetic anisotropy, stopped by an error (12 atoms, 144 k-points, spin-polarised): 74 s on 16 vCPUs (AMD EPYC)."]}}